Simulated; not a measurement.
{"formula": "Ba3Pt2Bi7", "space_group": "P2/m", "property": "Bader charges", "method": {"name": "r²SCAN+rVV10, with Bader's analysis of the density", "program": "our DFT code", "known_error": "In our tests on over 100 crystals, our DFT code's and VASP's mean charges of an element differed by 0.01 e in the median, and by about 0.3 e at most, in perchlorates, where our DFT code's match a calculation with all the electrons."}, "notes": ["Sites are numbered by element in the order of the structure's list, and are given only where an element's atoms differ by 0.05 e or more.", "A Bader charge is not an oxidation state: in a salt it's usually smaller, and in an alloy it also counts how the atoms share the space.", "Our own script averages the atoms' charges, and gives any maximum of the density on a bond between two like atoms of a non-metal or metalloid to those atoms.", "Electrons between the atoms, as in an electride, count as an atom's unless the density has a maximum there.", "The values leave out spin–orbit coupling."], "structure": {"cell": {"a": 5.085, "b": 4.999, "c": 15.118, "beta": 95.62}, "sites": [["Ba", "1a", 0, 0, 0], ["Ba", "2n", 0.3145, 0.5, 0.6308], ["Pt", "2m", 0.0527, 0, 0.254], ["Bi", "1e", 0.5, 0.5, 0], ["Bi", "2m", 0.2119, 0, 0.435], ["Bi", "2m", 0.4542, 0, 0.8237], ["Bi", "2n", 0.099, 0.5, 0.1754]], "relaxed_in": "r²SCAN+rVV10", "starting_structure": "a calculated one from the Alexandria database"}, "values": {"mean_charges_e": {"Ba": 1.27, "Pt": -1.03, "Bi": -0.25}, "charges_of_unlike_sites_e": {"Ba1": 1.21, "Ba2": 1.3, "Bi1": -0.46, "Bi2": -0.58, "Bi3": -0.01, "Bi4": -0.05}, "mean_basin_volumes_Å3": {"Ba": 28.3, "Pt": 27.4, "Bi": 34.7}}, "ground_state": {"method": "r²SCAN+rVV10", "program": "our DFT code", "energy_above_hull_meV_per_atom": 59, "magnetic_order": "none"}, "run_times": {"this_property": ["Our DFT code, r²SCAN+rVV10 single point with Bader charges (12 atoms, 240 k-points): 28 s on 16 vCPUs (AMD EPYC)."]}}